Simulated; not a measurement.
{"formula": "Ca2WO5", "space_group": "C2", "property": "infrared spectrum", "method": {"name": "r²SCAN, from the harmonic vibrations at Γ and the Born charges", "program": "dft", "known_error": "In our tests of r²SCAN on 200 measured infrared and Raman lines of 41 crystals, half of the frequencies were within 1.6% and nine in ten within 7%, soft ones worst, but no intensity was compared with a measurement."}, "notes": ["By symmetry, the optical modes are 10A + 11B, seen in both Raman and infrared spectra.", "Only a few kinds of bond are examined in naming a mode's motion, so it may also stretch others.", "The lines are at their harmonic, transverse frequencies. Stability away from Γ wasn't calculated. Intensities are areas, averaged over directions and for a mole of the formula as it's written. A relative one has the largest as 100. Brackets give the direction of the field that is absorbed. Only the main shares of the kinetic energy are given.", "The values leave out spin–orbit coupling.", "The remaining notes are on the crystal's structure and ground state.", "In a wide-gap oxide of Ti, V, Nb, Ta, Mo or W, the gap in r²SCAN is typically 0 to 15% below the measured edge of absorption, by our tests."], "caution": "Some of these results are doubtful; see the notes after them.", "structure": {"cell": {"a": 10.57, "b": 4.236, "c": 6.498, "beta": 124.25}, "sites": [["Ca", "4c", 0.1922, 0, 0.7394], ["W", "2a", 0, 0.0603, 0], ["O", "2a", 0, 0.4826, 0], ["O", "4c", 0.0452, 0.9809, 0.3191], ["O", "4c", 0.2107, -0.0008, 0.125]], "relaxed_in": "r²SCAN", "starting_structure": "a calculated one from the Alexandria database"}, "values": {"infrared_active_lines": 21, "strongest_line_cm-1": 630, "its_intensity_km_per_mol": 1528, "total_intensity_km_per_mol": 7019, "highest_polar_longitudinal_frequency_cm-1": 864, "lines": [{"frequency_cm-1": 158, "symmetry": "A (∥ b)", "relative_intensity": 2, "raman_active": true, "kinetic_energy": "Ca 52%, O 32%, W 16%"}, {"frequency_cm-1": 179, "symmetry": "B (⊥ b)", "relative_intensity": 3, "raman_active": true, "kinetic_energy": "Ca 48%, O 41%"}, {"frequency_cm-1": 195, "symmetry": "B (⊥ b)", "relative_intensity": 2, "raman_active": true, "kinetic_energy": "Ca 84%"}, {"frequency_cm-1": 213, "symmetry": "A (∥ b)", "relative_intensity": 0, "raman_active": true, "kinetic_energy": "Ca 76%, O 24%"}, {"frequency_cm-1": 215, "symmetry": "B (⊥ b)", "relative_intensity": 10, "raman_active": true, "kinetic_energy": "O 51%, Ca 40%"}, {"frequency_cm-1": 242, "symmetry": "A (∥ b)", "relative_intensity": 2, "raman_active": true, "kinetic_energy": "O 64%, Ca 27%"}, {"frequency_cm-1": 254, "symmetry": "B (⊥ b)", "relative_intensity": 28, "raman_active": true, "kinetic_energy": "O 56%, Ca 37%"}, {"frequency_cm-1": 259, "symmetry": "A (∥ b)", "relative_intensity": 0, "raman_active": true, "kinetic_energy": "O 69%, Ca 21%"}, {"frequency_cm-1": 298, "symmetry": "A (∥ b)", "relative_intensity": 0, "raman_active": true, "kinetic_energy": "Ca 82%, O 16%"}, {"frequency_cm-1": 315, "symmetry": "B (⊥ b)", "relative_intensity": 16, "raman_active": true, "kinetic_energy": "O 93%", "motion": "bends WO₅ groups"}, {"frequency_cm-1": 329, "symmetry": "B (⊥ b)", "relative_intensity": 22, "raman_active": true, "kinetic_energy": "O 71%, Ca 25%"}, {"frequency_cm-1": 358, "symmetry": "B (⊥ b)", "relative_intensity": 38, "raman_active": true, "kinetic_energy": "O 68%, W 27%", "motion": "bends WO₅ groups"}, {"frequency_cm-1": 375, "symmetry": "B (⊥ b)", "relative_intensity": 27, "raman_active": true, "kinetic_energy": "O 84%, W 15%", "motion": "bends WO₅ groups"}, {"frequency_cm-1": 413, "symmetry": "A (∥ b)", "relative_intensity": 51, "raman_active": true, "kinetic_energy": "O 79%, Ca 17%", "motion": "bends WO₅ groups"}, {"frequency_cm-1": 443, "symmetry": "B (⊥ b)", "relative_intensity": 0, "raman_active": true, "kinetic_energy": "O 91%"}, {"frequency_cm-1": 481, "symmetry": "A (∥ b)", "relative_intensity": 0, "raman_active": true, "kinetic_energy": "O 100%", "motion": "bends WO₅ groups"}, {"frequency_cm-1": 583, "symmetry": "B (⊥ b)", "relative_intensity": 87, "raman_active": true, "kinetic_energy": "O 92%", "motion": "stretches W–O antisymmetrically"}, {"frequency_cm-1": 630, "symmetry": "B (⊥ b)", "relative_intensity": 100, "raman_active": true, "kinetic_energy": "O 94%", "motion": "stretches W–O antisymmetrically"}, {"frequency_cm-1": 632, "symmetry": "A (∥ b)", "relative_intensity": 3, "raman_active": true, "kinetic_energy": "O 100%", "motion": "stretches W–O antisymmetrically"}, {"frequency_cm-1": 750, "symmetry": "A (∥ b)", "relative_intensity": 62, "raman_active": true, "kinetic_energy": "O 94%", "motion": "stretches W–O antisymmetrically"}, {"frequency_cm-1": 835, "symmetry": "A (∥ b)", "relative_intensity": 3, "raman_active": true, "kinetic_energy": "O 100%", "motion": "stretches W–O symmetrically"}]}, "ground_state": {"method": "r²SCAN", "program": "dft", "energy_above_hull_meV_per_atom": 71, "magnetic_order": "none"}, "notes_on_the_results": {"notes": ["The second strongest line, at 583 cm⁻¹, is 87% as strong as the strongest, so a small error could make them change places.", "The Born charges, as means over directions and each element's atoms, are 2.42 for Ca, 5.95 for W and −2.16 for O. A line's dipole needn't follow from the mean Born charges, since their principal values run from −4.08 to −0.64 for O.", "The remaining notes are on the crystal's structure and ground state.", "Another structure of this formula, one from the Materials Project in space group P2_1/c, lies 29 meV per atom below the crystal."]}, "run_times": {"this_property": ["r²SCAN DFPT Γ-point phonons, permittivity and Born charges with their ground state (8 atoms, 72 k-points, further k-points of its own for the field's response): 21 s on 16 vCPUs (Intel Xeon)."]}}